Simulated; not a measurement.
{"formula": "Ti6Sn2ON", "space_group": "C2/m", "property": "relaxed structure and formation energy", "method": {"name": "r²SCAN", "program": "dft", "known_error": "On compounds other than oxides and halides in our tests, it missed measured formation enthalpies by 0.06 eV per atom and volumes by 1.6% on average. Its competing phases and elements may have used any of our builds. Put on one zero, their energies agreed within 0.13 meV per atom in nine of ten, but about one magnetic run in fifty ended in another state."}, "notes": ["The values with spin–orbit coupling rest on a further run, with no atom moved and the spins started along c. All the others leave it out.", "The hull is built from a list of measured and predicted phases of these elements, in the same method. Most of those were relaxed by a learned potential and then loosely by DFT, which in a few left the potential's cell as it was.", "In our tests the cohesive energies of 22 transition metals missed by 0.4 eV per atom on average, and a compound carries its elements' errors in proportion.", "The states at the Fermi level are averaged over about 0.1 eV.", "A label such as Ti1 counts that element's sites, in the structure's order.", "Our list of phases has no other structure of this formula, so none was compared."], "caution": "Some of these results are doubtful; see the notes after them.", "values": {"formation_energy_eV_per_atom": -1.164, "energy_above_hull_meV_per_atom": 57, "cohesive_energy_eV_per_atom": 5.39, "band_gap_eV": 0.0, "states_at_fermi_level_per_eV_per_atom": 0.66, "unenhanced_sommerfeld_coefficient_mJ_per_K2_per_mol_of_atoms": 1.55, "density_g_per_cm3": 6.24, "volume_Å3_per_atom": 14.75, "magnetic_order": "antiferromagnetic", "kind_of_order_is_decided_in_this_method": false, "net_moment_μB_per_formula_unit": 0.0, "formation_energy_with_spin_orbit_eV_per_atom": -1.164, "band_gap_with_spin_orbit_eV": 0.0, "states_at_fermi_level_with_spin_orbit_per_eV_per_atom": 0.66, "dimensions_of_bonding": 3, "is_polar": false, "nearest_neighbours_Å": {"Ti–N": 2.01, "Ti–O": 2.03, "Ti–Sn": 2.72}, "neighbours": {"Ti1": "1 N at 2.01 Å, 1 O at 2.03 Å (N–Ti–O 159°), 3 Sn (1 at 2.72 and 2 at 2.83 Å) and 8 Ti (2 at 2.92, 4 at 2.98 and 2 at 3.05 Å)", "Ti2": "1 N at 2.16 Å, 1 O at 2.23 Å (N–Ti–O 161°), 9 Ti at 2.79 to 3.42 Å and 4 Sn at 2.83 to 3.10 Å", "Sn": "11 Ti at 2.72 to 3.10 Å", "O": "6 Ti (2 at 2.03 and 4 at 2.23 Å) [OTi₆ octahedron, uneven bonds, angles 80 to 100°]", "N": "6 Ti (2 at 2.01 and 4 at 2.16 Å) [NTi₆ octahedron, angles 80 to 100°]"}, "shortest_distances_of_other_pairs_Å": {"Sn–Sn": 3.99}, "lowest_mixture_of_other_formulas": [{"formula": "Ti3SnN", "space_group": "Cmcm", "share_of_atoms": 0.5, "formation_energy_eV_per_atom": -1.076, "structure_is_from": "OQMD"}, {"formula": "Ti6Sn2O", "space_group": "P-3m1", "share_of_atoms": 0.277, "formation_energy_eV_per_atom": -0.942, "structure_is_by_analogy": true}, {"formula": "TiO", "space_group": "P-62m", "share_of_atoms": 0.139, "formation_energy_eV_per_atom": -2.804, "structure_is_from": "the Materials Project"}, {"formula": "Ti6Sn5", "space_group": "P6_3/mmc", "share_of_atoms": 0.085, "formation_energy_eV_per_atom": -0.397, "structure_is_from": "the Materials Project"}], "energy_above_that_mixture_meV_per_atom": 57}, "structure": {"cell": {"a": 10.288, "b": 5.655, "c": 6.571, "beta": 129.5}, "sites": [["Ti", "4i", 0.2513, 0, 0.1953], ["Ti", "8j", 0.0448, 0.2535, 0.2991], ["Sn", "4i", 0.2499, 0, 0.7801], ["O", "2a", 0, 0, 0], ["N", "2d", 0, 0.5, 0.5]], "relaxed_in": "r²SCAN", "before_relaxation": {"source": "a calculated one from the Alexandria database", "space_group": "C2/m", "cell": {"a": 10.346, "b": 5.687, "c": 6.564, "beta": 129.22}, "sites": [["Ti", "4i", 0.2515, 0, 0.1971], ["Ti", "8j", 0.041, 0.2538, 0.2953], ["Sn", "4i", 0.2499, 0, 0.7773], ["O", "2a", 0, 0, 0], ["N", "2d", 0, 0.5, 0.5]]}}, "notes_on_the_results": {"notes": ["DFT reaches this structure both by itself and after a learned potential has taken the relaxation's first steps. No distortion of lower symmetry was looked for, except any that an order of spins or orbitals brings, so the crystal may be unstable against one.", "Its moments are too faint for the states to be ranked, so the kind of order isn't decided.", "The formation energy is relative to ω-Ti (lower in r²SCAN than its usual form), grey Sn, O₂ molecules and N₂ molecules.", "DFT often gives a metal weak moments that the real one lacks, so this one's may not be real."]}, "run_times": {"relaxation_and_ground_state": ["The learned potential PET-MAD, first guess at the structure, which DFT may not use (10 atoms): 14 s on 4 vCPUs (AMD EPYC).", "r²SCAN single point, 6 runs: from 12 s (10 atoms, 4×4×4 k-mesh, spin-polarised) to 35 s (20 atoms, 36 k-points, spin-polarised) on 4 vCPUs (Intel Xeon), summing to 1.9 min.", "r²SCAN single point, 28 runs: from 5 s (10 atoms, 6×6×6 k-mesh, spin-polarised, light settings) to 33 s (20 atoms, 300 k-points, spin-polarised) on 16 vCPUs, summing to 7.6 min.", "r²SCAN relaxation, 16 runs: from 6 s (10 atoms, 288 k-points, 2 steps) to 3.3 min (20 atoms, 144 k-points, spin-polarised, 11 steps) on 16 vCPUs, summing to 13 min.", "r²SCAN single point with band energies (20 atoms, 300 k-points, bands at 218 k-points, spin-polarised): 3.4 min on 16 vCPUs (Intel Xeon).", "r²SCAN single point with density of states, 2 runs (20 atoms, 72 k-points, 576-point k-mesh for the density of states, spin-polarised): 36 to 46 s each on 16 vCPUs.", "r²SCAN+SOC single point with density of states (20 atoms, 72 k-points, 576-point k-mesh for the density of states): 2.3 min on 16 vCPUs (AMD EPYC).", "Together these used 7.5 vCPU-hours."]}}